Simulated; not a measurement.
{"formula": "NbNiZn2", "space_group": "P4/mmm", "property": "Bader charges", "method": {"name": "r²SCAN, with Bader's analysis of the density", "program": "our DFT code", "known_error": "In our tests on over 100 crystals, our DFT code's and VASP's mean charges of an element differed by 0.01 e in the median, and by about 0.3 e at most, in perchlorates, where our DFT code's match a calculation with all the electrons."}, "notes": ["A Bader charge is not an oxidation state: in a salt it's usually smaller, and in an alloy it also counts how the atoms share the space.", "Our own script averages the atoms' charges, and gives any maximum of the density on a bond between two like atoms of a non-metal or metalloid to those atoms.", "Electrons between the atoms, as in an electride, count as an atom's unless the density has a maximum there."], "caution": "The crystal's structure or ground state is in some doubt; see the notes after the results.", "structure": {"cell": {"a": 2.857, "c": 6.726}, "sites": [["Nb", "1a", 0, 0, 0], ["Ni", "1b", 0, 0, 0.5], ["Zn", "2h", 0.5, 0.5, 0.2881]], "relaxed_in": "r²SCAN", "starting_structure": "a calculated one from the Alexandria database"}, "values": {"mean_charges_e": {"Nb": 0.61, "Ni": -0.29, "Zn": -0.16}, "mean_basin_volumes_Å3": {"Nb": 16.0, "Ni": 12.6, "Zn": 13.2}}, "ground_state": {"method": "r²SCAN", "program": "our DFT code", "energy_above_hull_meV_per_atom": 95, "magnetic_order": "ferromagnetic"}, "notes_on_the_results": {"notes": ["The remaining notes are on the crystal's structure and ground state.", "DFT often gives a metal weak moments that the real one lacks, so this one's may not be real."]}, "run_times": {"this_property": ["Our DFT code, r²SCAN single point with Bader charges (4 atoms, 3,888 k-points, spin-polarised): 2.8 min on 4 vCPUs (Intel Xeon)."]}}